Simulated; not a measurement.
{"formula": "C17H18N2S2", "space_group": "P-1", "property": "spin–orbit splittings at the band edges", "method": {"name": "r²SCAN with spin–orbit coupling", "program": "dft", "known_error": "In our tests on 11 semiconductors with no atom heavier than tellurium, r²SCAN's split-off energies were typically 5% under the measured ones (in Carrier and Wei, arXiv:cond-mat/0403409), while its gaps are usually too narrow, and its spin splittings have had only one test against measurement (Sakano et al., arXiv:1205.3005)."}, "notes": ["The bands, and so the gap, were made self-consistent with spin–orbit coupling, with no atom moved.", "The crystal has an inversion, which with time reversal keeps every level twofold, so no band's spins are split.", "Coordinates of k are in the reciprocal axes of the conventional cell.", "The remaining notes are on the crystal's structure and ground state.", "In a crystal of molecules, the gap in r²SCAN+rVV10 was typically 35 to 45% narrower than by G₀W₀ in our tests."], "values": {"r²SCAN_gap_without_the_coupling_eV": 3.45, "r²SCAN_gap_with_the_coupling_eV": 3.45, "valence_top_at": "near k = (0.17, 0.08, 0.17)", "conduction_bottom_at": "zone-boundary point k = (0, 0, 0.5)", "valence_spin_splitting_meV": 0, "valence_spin_splitting_coefficient_α_eV_Å": 0, "conduction_spin_splitting_meV": 0, "conduction_spin_splitting_coefficient_α_eV_Å": 0}, "structure": {"cell": {"a": 8.078, "b": 9.689, "c": 10.031, "alpha": 85.46, "beta": 78.06, "gamma": 83.04}, "sites": [["C", "2i", 0.0195, 0.1726, 0.2383], ["C", "2i", 0.0304, 0.1481, 0.3748], ["C", "2i", 0.0577, 0.2026, 0.0128], ["C", "2i", 0.1018, 0.79, 0.5299], ["C", "2i", 0.1166, 0.7407, 0.8026], ["C", "2i", 0.1398, 0.1984, 0.8683], ["C", "2i", 0.1503, 0.3241, 0.7896], ["C", "2i", 0.2069, 0.0737, 0.8075], ["C", "2i", 0.229, 0.3243, 0.6528], ["C", "2i", 0.2492, 0.4606, 0.1451], ["C", "2i", 0.2418, 0.7087, 0.5688], ["C", "2i", 0.2509, 0.6827, 0.7053], ["C", "2i", 0.2806, 0.5081, 0.277], ["C", "2i", 0.2852, 0.0744, 0.6702], ["C", "2i", 0.2994, 0.0646, 0.1058], ["C", "2i", 0.2975, 0.1996, 0.5929], ["C", "2i", 0.3082, 0.9202, 0.1766], ["H", "2i", 0.1367, 0.0863, 0.4077], ["H", "2i", 0.094, 0.804, 0.4231], ["H", "2i", 0.1, 0.4209, 0.8375], ["H", "2i", 0.1363, 0.4054, 0.1624], ["H", "2i", 0.1672, 0.5703, 0.3292], ["H", "2i", 0.198, 0.9756, 0.867], ["H", "2i", 0.2316, 0.5481, 0.0717], ["H", "2i", 0.2275, 0.8564, 0.138], ["H", "2i", 0.2368, 0.4225, 0.5932], ["H", "2i", 0.2675, 0.9236, 0.2869], ["H", "2i", 0.3082, 0.4188, 0.3457], ["H", "2i", 0.3355, 0.9763, 0.6245], ["H", "2i", 0.3433, 0.6642, 0.4906], ["H", "2i", 0.3511, 0.0577, -0.0028], ["H", "2i", 0.356, 0.6173, 0.7373], ["H", "2i", 0.3591, 0.2003, 0.4859], ["H", "2i", 0.3875, 0.5711, 0.2575], ["H", "2i", 0.4385, 0.8698, 0.1555], ["N", "2i", 0.0889, 0.7241, 0.943], ["N", "2i", 0.1283, 0.1338, 0.1181], ["S", "2i", 0.4281, 0.35, 0.0527], ["S", "2i", 0.4392, 0.1701, 0.1712]], "relaxed_in": "r²SCAN+rVV10", "starting_structure": "a measured one from the Crystallography Open Database"}, "ground_state": {"method": "r²SCAN+rVV10", "program": "dft", "energy_above_hull_meV_per_atom": 151, "magnetic_order": "none"}, "notes_on_the_results": {"notes": ["Without the coupling, neither edge is a threefold level that lies clear of the other bands, so no split-off energy is given."]}, "run_times": {"this_property": ["r²SCAN single point, 2 runs (78 atoms): 9 s (12 k-points) and 74 s (60 k-points) on 16 vCPUs (Intel Xeon).", "r²SCAN single point with band energies, 3 runs (78 atoms, 12 k-points): from 16 s (bands at 15 k-points) to 57 s (bands at 87 k-points) on 16 vCPUs (Intel Xeon), summing to 1.8 min.", "r²SCAN+SOC single point with band energies (78 atoms, 12 k-points, with a search for the band edges over many further k-points): 2.2 min on 16 vCPUs (Intel Xeon).", "Together these used 86 vCPU-minutes."]}}